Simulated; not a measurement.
{"formula": "CaAuIn", "space_group": "P6_3/mmc", "property": "relaxed structure and formation energy", "method": {"name": "r²SCAN", "program": "our DFT code", "known_error": "On alloys and other crystals with few anions or none in our tests, it missed measured formation enthalpies by 0.05 eV per atom and volumes by 1.5% on average. Its competing phases and elements may have used any of our builds. Put on one zero, their energies agreed within 0.13 meV per atom in nine of ten, but about one magnetic run in fifty ended in another state."}, "notes": ["A learned potential took the relaxation's first steps, and DFT finished it. No distortion of lower symmetry was looked for, except any that an order of spins or orbitals brings, so the crystal may be unstable against one.", "The values with spin–orbit coupling rest on a further run, with no atom moved. All the others leave it out. In our tests on six compounds, our DFT code and VASP differed by 0.01 eV per atom on average in the coupling's effect on the formation energy.", "The hull is built from a list of measured and predicted phases of these elements, in the same method. Most of those were relaxed by a learned potential and then loosely by DFT, which in a few left the potential's cell as it was.", "In our tests the cohesive energies of 22 transition metals missed by 0.4 eV per atom on average, and a compound carries its elements' errors in proportion.", "The states at the Fermi level are averaged over about 0.1 eV.", "The formation energy is relative to fcc Ca, fcc Au and tetragonal In."], "structure": {"cell": {"a": 4.819, "c": 7.066}, "sites": [["Ca", "2a", 0, 0, 0], ["Au", "2c", "1/3", "2/3", 0.25], ["In", "2d", "1/3", "2/3", 0.75]], "relaxed_in": "r²SCAN", "before_relaxation": {"source": "a calculated one from the Open Quantum Materials Database", "space_group": "P6_3/mmc", "cell": {"a": 4.857, "c": 7.085}, "sites": [["Ca", "2a", 0, 0, 0], ["Au", "2c", "1/3", "2/3", 0.25], ["In", "2d", "1/3", "2/3", 0.75]]}}, "values": {"formation_energy_eV_per_atom": -0.723, "energy_above_hull_meV_per_atom": 43, "cohesive_energy_eV_per_atom": 3.36, "band_gap_eV": 0.0, "states_at_fermi_level_per_eV_per_atom": 0.42, "unenhanced_sommerfeld_coefficient_mJ_per_K2_per_mol_of_atoms": 0.98, "density_g_per_cm3": 8.22, "volume_Å3_per_atom": 23.68, "magnetic_order": "none", "formation_energy_with_spin_orbit_eV_per_atom": -0.739, "band_gap_with_spin_orbit_eV": 0.0, "states_at_fermi_level_with_spin_orbit_per_eV_per_atom": 0.41, "dimensions_of_bonding": 3, "is_polar": false, "nearest_neighbours_Å": {"Au–In": 2.78, "Ca–Au": 3.3}, "neighbours": {"Ca": "6 Au at 3.30 Å, 6 In at 3.30 Å and 2 Ca at 3.53 Å", "Au": "5 In (3 at 2.78 and 2 at 3.53 Å) and 6 Ca at 3.30 Å", "In": "5 Au (3 at 2.78 and 2 at 3.53 Å) and 6 Ca at 3.30 Å"}, "lowest_mixture_of_other_formulas": [{"formula": "CaAuIn2", "space_group": "Cmcm", "share_of_atoms": 0.533, "formation_energy_eV_per_atom": -0.638, "structure_is_from": "the Materials Project"}, {"formula": "Ca3Au3In", "space_group": "Pnma", "share_of_atoms": 0.467, "formation_energy_eV_per_atom": -0.821, "structure_is_from": "the Materials Project"}], "energy_above_that_mixture_meV_per_atom": 1}, "measured": ["Measured on CaInAu (Pnma): volume 23.72 Å³/atom (diffraction)."], "notes_on_the_results": {"notes": ["The crystal lies 43 meV per atom above another structure of this formula, a measured one (COD 1510059) in space group Pnma. That structure has a formation energy of −0.765 eV per atom and 24.0 Å³ per atom, and is listed with 12 atoms in its primitive cell. On its own mesh of k-points, that structure's gap is zero in r²SCAN.", "No lower state came from starting with parallel or opposed spins."]}, "run_times": {"relaxation_and_ground_state": ["The learned potential PET-MAD, first guess at the structure, which DFT may not use (6 atoms): 11 s on 4 vCPUs (Intel Xeon).", "Our DFT code, r²SCAN single point, 10 runs: from 6 s (6 atoms, 384 k-points, light settings) to 38 s (12 atoms, 192 k-points, spin-polarised, light settings) on 4 vCPUs (Intel Xeon), summing to 2.4 min.", "Our DFT code, r²SCAN single point, 3 runs (12 atoms, spin-polarised, light settings): from 12 s (256 k-points) to 20 s (160 k-points) on 16 vCPUs, summing to 45 s.", "Our DFT code, r²SCAN relaxation (6 atoms, 384 k-points, 5 steps): 18 s on 4 vCPUs (Intel Xeon).", "Our DFT code, r²SCAN single point with band energies (6 atoms, 384 k-points, bands at 152 k-points): 15 s on 4 vCPUs (Intel Xeon).", "Our DFT code, r²SCAN single point with density of states (6 atoms, 144 k-points, 1,152-point k-mesh for the density of states): 14 s on 4 vCPUs (Intel Xeon).", "Our DFT code, r²SCAN+SOC single point with density of states (6 atoms, 144 k-points, 1,152-point k-mesh for the density of states): 27 s on 16 vCPUs (Intel Xeon).", "Together these used 32 vCPU-minutes."]}}